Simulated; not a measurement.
{"formula": "CsRbCa2As2", "space_group": "P4mm", "property": "Bader charges", "method": {"name": "r²SCAN+rVV10, with Bader's analysis of the density", "program": "our DFT code", "known_error": "In our tests on over 100 crystals, our DFT code's and VASP's mean charges of an element differed by 0.01 e in the median, and by about 0.3 e at most, in perchlorates, where our DFT code's match a calculation with all the electrons."}, "notes": ["A Bader charge is not an oxidation state: in a salt it's usually smaller, and in an alloy it also counts how the atoms share the space.", "Our own script averages the atoms' charges, and gives any maximum of the density on a bond between two like atoms of a non-metal or metalloid to those atoms.", "The remaining notes are on the crystal's structure and ground state.", "The gap in r²SCAN+rVV10 is typically 20 to 30% too narrow, by our tests."], "structure": {"cell": {"a": 5.133, "c": 8.06}, "sites": [["Cs", "1a", 0, 0, 0], ["Rb", "1b", 0.5, 0.5, 0.2537], ["Ca", "2c", 0.5, 0, 0.6255], ["As", "1a", 0, 0, 0.4443], ["As", "1b", 0.5, 0.5, 0.8082]], "relaxed_in": "r²SCAN+rVV10", "starting_structure": "a calculated one from the Open Quantum Materials Database"}, "values": {"mean_charges_e": {"Cs": 0.66, "Rb": 0.74, "Ca": 1.37, "As": -2.07}, "mean_basin_volumes_Å3": {"Cs": 42.5, "Rb": 33.0, "Ca": 15.8, "As": 52.5}}, "ground_state": {"method": "r²SCAN+rVV10", "program": "our DFT code", "energy_above_hull_meV_per_atom": 4, "magnetic_order": "none"}, "run_times": {"this_property": ["Our DFT code, r²SCAN+rVV10 single point with Bader charges (6 atoms, 192 k-points): 32 s on 4 vCPUs (Intel Xeon)."]}}